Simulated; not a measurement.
{"formula": "Co5Zn2AlB2", "space_group": "P4/mbm", "property": "optical response and colour of a metal", "method": {"name": "r²SCAN", "program": "dft", "known_error": "In our tests on 21 metals, its reflectance near 633 nm missed the measured one by 4 percentage points in the median, but by 19 to 28 in copper, TiN and AuAl₂, and in an earlier test by 38 in VN."}, "notes": ["The spectrum is that of independent particles, without local fields or spin–orbit coupling. The free electrons' damping isn't calculated, but taken as 0.1 eV. The transitions between bands are smeared by 0.1 eV, and their lifetimes, which would smooth peaks and dips, are left out.", "A reflectance is a flat surface's at normal incidence, and the colour is that of its mirror reflection in daylight. They and ε are means over polarisations. The film is free-standing and has that mean ε, and the sunlight is AM1.5G. The sphere is far smaller than the wavelength, and a value for a range is a mean over photon energy.", "The lowest plasmon is taken as the first energy at which ε₁ rises through zero with an ε₂ under 2, or under 5 if that zero is sharp. The strongest peak of energy loss can lie far higher. Over 8 eV ε₁ often grazes zero, so the plasmon can be many eV wide, and another zero could have counted. Its energy hasn't been tested against measurement.", "The remaining notes are on the crystal's structure and ground state.", "r²SCAN puts the magnetic metals Cr, Fe and Co too low in energy beside many of their compounds, so one that has been made can seem unstable, most of all where that element is among its competing phases."], "structure": {"cell": {"a": 8.643, "c": 2.697}, "sites": [["Co", "2c", 0, 0.5, 0.5], ["Co", "8j", 0.0688, 0.2189, 0.5], ["Zn", "4g", 0.1778, 0.6778, 0], ["Al", "2a", 0, 0, 0], ["B", "4g", 0.376, 0.876, 0]], "relaxed_in": "r²SCAN", "starting_structure": "a calculated one from the Alexandria database"}, "values": {"unscreened_plasma_energy_of_free_electrons_eV": 3.69, "least_unscreened_plasma_energy_over_polarisations_eV": 2.76, "polarisation_of_plasmon_and_onset": "along c", "lowest_plasmon_eV": 17.15, "interband_onset_eV": null, "reflectance_percent": {"450 nm": 42, "550 nm": 49, "633 nm": 52, "650 nm": 52}, "permittivity_at_633_nm": {"ε1": -1.4, "ε2": 17}, "interband_ε2": {"0.5 eV": 60, "0.75 eV": 33, "1 eV": 24, "1.25 eV": 22, "1.5 eV": 23, "2 eV": 16, "3 eV": 9.5, "5 eV": 9.0}, "plasmonic_quality_−ε1/ε2_at_633_nm": 0.09, "colour_CIELAB": {"L*": 76, "a*": 1, "b*": 9, "C*": 9}, "sunlight_absorbed_by_an_opaque_piece_percent": 45, "daylight_through_a_10_nm_film_percent": 33, "width_of_hyperbolic_range_eV": 0.0, "absorption_of_a_small_sphere_in_water_um2_per_um3": {"400 to 700 nm": 20, "700 to 1350 nm": 6.3}, "mean_interband_ε2_from_800_to_2500_nm": 29}, "ground_state": {"method": "r²SCAN", "program": "dft", "energy_above_hull_meV_per_atom": 104, "magnetic_order": "none"}, "notes_on_the_results": {"notes": ["The free electrons' plasma energy is 3.69 eV (2.8 across c and 5.1 along c). The plasmon is given for light polarised along c, where the crystal conducts best. That polarisation's ε₁ first rises through zero at 1.96 eV, but with an ε₂ of 15 that is too damped to count as a plasmon. The lowest zero that is sharp, or has little loss, is the plasmon at 17.15 eV.", "Up to 8 eV, the mean ε₂ of the transitions between bands has a local peak of 9.1 at 5.1 eV. For light polarised along c, the ε₂ of the transitions between bands is already over 1 at 0.3 eV, the lowest energy that is looked at, so no onset is given. A clear window, in which it stays under 1 just above the plasmon, is looked for only where the plasmon lies under 5 eV.", "At 633 nm, depending on the polarisation, it reflects 54% across c and 49% along c, a contrast of 5 points.", "The absorption of a small sphere of it in water has no strong, clear peak between 0.5 and 5 eV. The sphere's plasmon needs ε₁ near −3.5 and a small ε₂.", "From 6.69 eV to 8 eV, the highest that is looked at, ε₁ is negative for one polarisation and positive for another, and that is the widest of several such stretches. But to count as hyperbolic it has to be larger in size than ε₂ in both, and no such range is 0.05 eV wide. Within that stretch it comes nearest at 7.68 eV, where ε is −1.3 + 7.0i across c and 1.5 + 7.7i along c."]}, "run_times": {"this_property": ["r²SCAN single point with independent-particle optics (20 atoms, 288 k-points, 144-point k-mesh for the optics, 238 bands, k·p interpolation between the k-points): 4.0 min on 4 vCPUs (Intel Xeon)."]}}